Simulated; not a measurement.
{"formula": "AgAuSb", "space_group": "F-43m", "property": "Bader charges", "method": {"name": "r²SCAN, with Bader's analysis of the density", "program": "our DFT code", "known_error": "In our tests on over 100 crystals, our DFT code's and VASP's mean charges of an element differed by 0.01 e in the median, and by about 0.3 e at most, in perchlorates, where our DFT code's match a calculation with all the electrons."}, "notes": ["A Bader charge is not an oxidation state: in a salt it's usually smaller, and in an alloy it also counts how the atoms share the space.", "Our own script averages the atoms' charges, and gives any maximum of the density on a bond between two like atoms of a non-metal or metalloid to those atoms.", "Electrons between the atoms, as in an electride, count as an atom's unless the density has a maximum there.", "The values leave out spin–orbit coupling."], "values": {"mean_charges_e": {"Ag": 0.18, "Au": -0.57, "Sb": 0.4}, "mean_basin_volumes_Å3": {"Ag": 20.0, "Au": 22.5, "Sb": 25.7}}, "structure": {"cell": {"a": 6.485}, "sites": [["Ag", "4a", 0, 0, 0], ["Au", "4c", 0.25, 0.25, 0.25], ["Sb", "4b", 0.5, 0.5, 0.5]], "relaxed_in": "r²SCAN", "starting_structure": "a calculated one from the Alexandria database"}, "ground_state": {"method": "r²SCAN", "program": "our DFT code", "energy_above_hull_meV_per_atom": 49, "magnetic_order": "none"}, "run_times": {"this_property": ["Our DFT code, r²SCAN single point with Bader charges (3 atoms, 15×15×15 k-mesh): 16 s on 4 vCPUs (Intel Xeon)."]}}